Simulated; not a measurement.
{"formula": "RbLuZnTe2S", "space_group": "Cmcm", "property": "band gap", "method": {"name": "HSE06, without phonons or spin–orbit coupling, but for the values that name the coupling", "program": "dft", "known_error": "In our tests on 150 semiconductors to which it gave 1 to 4 eV, HSE06 missed the measured gap by 0.3 eV on average, and was up to about 1 eV too narrow in ionic ones."}, "notes": ["The change that spin–orbit coupling makes to the gap is from HSE06 made self-consistent with it.", "In our tests on 16 gaps under 4 eV, HSE06 with the coupling was 0.2 eV narrower than measured on average, and it can be 1 eV narrower in an ionic crystal."], "structure": {"cell": {"a": 4.177, "b": 15.633, "c": 10.761}, "sites": [["Rb", "4c", 0, 0.2735, 0.25], ["Lu", "4a", 0, 0, 0], ["Zn", "4c", 0, 0.5388, 0.25], ["Te", "8f", 0, 0.3671, 0.5504], ["S", "4c", 0, 0.9565, 0.25]], "relaxed_in": "r²SCAN+rVV10", "starting_structure": "a calculated one from the Open Quantum Materials Database"}, "values": {"band_gap_eV": 2.0, "gap_type": "direct", "valence_top_at": "Γ", "conduction_bottom_at": "Γ", "least_direct_gap_eV": 2.0, "band_gap_with_spin_orbit_eV": 1.85, "least_direct_gap_with_spin_orbit_eV": 1.85}, "ground_state": {"method": "r²SCAN+rVV10", "program": "dft", "energy_above_hull_meV_per_atom": 38, "band_gap_eV": 1.54, "band_gap_with_spin_orbit_eV": 1.41, "magnetic_order": "none"}, "run_times": {"this_property": ["HSE06 single point, 2 runs (12 atoms): 9 s (12 k-points) and 25 s (48 k-points) on 16 vCPUs (Intel Xeon).", "HSE06+SOC single point (12 atoms, 12 k-points): 1.8 min on 16 vCPUs (Intel Xeon).", "Together these used 38 vCPU-minutes."]}}